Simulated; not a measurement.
{"material": "amorphous Si₆₁La₃₉ oxynitride with 30% N", "family": "silicate glasses and oxynitrides", "design": {"base": "Si", "second": "La", "second_percent": 39, "third": null, "third_percent": 0, "fourth": null, "fourth_percent": 0, "nitrogen": 30}, "nominal_atomic_percent": {"La": 15.18, "N": 18.32, "O": 42.76, "Si": 23.74}, "method": "One cell of this glass, which learned potentials quenched from the melt and DFT then relaxed. One cell's values scatter about the glass's. Springs kept the hot anions from pairing. So fast a quench leaves more disorder than a real glass has, and the composition may really crystallise or unmix. VASP then calculated the cells in r²SCAN+rVV10 at one k-point, without spin. A cell counts as relaxed if no force is over 0.15 eV/Å. A learned potential proposes how the ions follow a strain or a field, and directions in which it slides are pinned. That can leave one cell's modulus a fifth too high. The moduli are Voigt's averages, an upper bound. Neighbours are counted within 1.32 times the cation's usual distance to its three nearest anions, and their means are over the cations. The mean bond length averages each kind of bond's median. The formation energy is from the elements' crystals and molecules, whose runs had their own cutoff and k-meshes, with no correction. The electrons' responses are plain r²SCAN's. The spectrum is of independent electrons on a finer mesh, with the empty bands raised by HSE06's shift. Tauc's line is fitted where α is 30,000 to 200,000 per cm, and no gap is given where it ends well below the cells' lowest transitions. The index is at 633 nm, from ε∞ in a finite field, with that spectrum's dispersion.", "check_against_measurements": {"summary": "Against measurements on dense films and bulk glasses of oxides and oxynitrides, this method's mean error, and its root-mean-square error in a change, were: density 1% low and 5% (45 cases); Young's modulus 18% low and 21% (29 cases); index 1% high and 3% (34 cases); dielectric constant κ 3% low and 37% (76 cases); Tauc gap 13% low and 23% (31 cases, and 1 with no value). Over amorphous materials of all sorts, they were 1% high and 2% for 50 bond lengths, and 1% high and 13% for 53 coordination numbers. No formation energy or thermal conductivity was compared.", "properties": {"density": {"bar": "met", "least_change_taken_as_resolved": "12%"}, "Young's modulus": {"bar": "missed, with an error in a change of 21% (23% among films), against a bar of 11% and 64% for predicting no change", "least_change_taken_as_resolved": "26%"}, "refractive index": {"bar": "missed, with an error in a change of 4.1% among films, against a bar of 3.5% and 19% for predicting no change", "least_change_taken_as_resolved": "7%"}, "dielectric constant κ": {"bar": "missed, with an error in a change of 37% (45% among films), against a bar of 15% and 90% for predicting no change", "least_change_taken_as_resolved": "45%"}, "Tauc gap": {"bar": "missed, with an error in a change of 23%, against a bar of 9% and 39% for predicting no change", "least_change_taken_as_resolved": "26%"}, "mean bond length": {"bar": "missed, with an error in a change of 2.7% among films, against a bar of 2% and 22% for predicting no change", "least_change_taken_as_resolved": "4%"}, "mean coordination number": {"bar": "missed, with an error in a change of 13% (15% among films), against a bar of 10% and 69% for predicting no change", "least_change_taken_as_resolved": "17%"}}}, "atoms_in_the_cell": {"La": 15, "N": 19, "O": 42, "Si": 24}, "density_g_per_cm3": 4.367, "youngs_modulus_gpa": 95.483, "mean_coordination": 5.0, "mean_bond_length_angstrom": 2.1, "formation_energy_ev_per_atom": -2.677, "static_dielectric_constant": 14.963, "refractive_index": 1.911, "tauc_gap_ev": 4.51, "bulk_modulus_gpa": 80.075, "shear_modulus_gpa": 36.689, "electronic_dielectric_constant": 3.552, "hse06_gap_between_levels_at_gamma_ev": 4.093, "failures": [], "structure_from_the_learned_potential": {"cubic_cell_side_angstrom": 11.203, "positions_angstrom": {"La": [[3.476, 2.915, 10.871], [1.599, 6.808, 9.4], [4.874, 3.643, 3.253], [2.442, 7.198, 5.414], [6.299, 0.42, 7.86], [10.687, 0.261, 10.873], [8.402, 7.533, 7.48], [10.292, 0.353, 7.024], [7.265, 4.446, 0.557], [2.55, 0.184, 8.149], [6.468, 0.724, 0.932], [2.577, 3.904, 7.037], [0.821, 9.534, 2.378], [4.526, 10.187, 3.699], [7.744, 3.851, 5.873]], "N": [[4.438, 7.111, 9.53], [4.436, 6.71, 1.164], [0.618, 3.745, 3.277], [5.348, 4.977, 7.763], [2.659, 5.897, 3.252], [1.133, 6.385, 7.093], [9.415, 2.976, 4.502], [8.057, 1.23, 2.65], [5.539, 4.313, 10.133], [2.889, 1.817, 5.707], [6.255, 8.858, 8.311], [0.318, 4.059, 6.02], [7.348, 2.87, 8.158], [10.195, 7.032, 9.484], [7.981, 9.841, 1.882], [7.873, 7.215, 3.301], [6.69, 6.281, 5.658], [10.015, 6.579, 5.355], [2.92, 4.855, 9.346]], "O": [[9.648, 5.307, 7.578], [3.622, 0.445, 10.337], [2.943, 8.461, 3.013], [0.338, 1.521, 4.931], [8.644, 4.831, 10.01], [5.552, 2.747, 5.676], [7.99, 2.198, 10.789], [3.969, 5.352, 5.499], [10.065, 8.106, 2.872], [10.433, 11.159, 2.086], [10.745, 9.033, 0.073], [0.717, 5.05, 1.247], [0.14, 4.638, 9.511], [4.496, 7.386, 6.811], [4.777, 0.022, 6.022], [5.072, 7.472, 3.765], [8.617, 0.602, 8.731], [6.847, 9.031, 4.985], [9.509, 3.35, 1.725], [8.445, 8.932, 9.795], [2.214, 10.978, 3.832], [2.97, 3.624, 1.841], [9.817, 5.577, 2.76], [1.723, 10.732, 0.662], [3.361, 9.182, 8.151], [6.129, 8.436, 11.096], [7.282, 3.794, 3.194], [10.064, 2.514, 8.987], [4.757, 1.316, 3.74], [0.35, 10.988, 8.824], [7.625, 0.296, 5.964], [5.509, 2.831, 1.205], [9.031, 9.448, 6.563], [3.465, 8.97, 11.062], [4.357, 10.771, 1.494], [1.423, 2.431, 8.42], [8.722, 7.411, 0.689], [0.743, 2.336, 10.89], [9.187, 10.404, 4.233], [4.712, 2.31, 8.484], [1.282, 10.807, 6.231], [6.528, 10.808, 10.104]], "Si": [[8.525, 8.285, 2.077], [4.675, 8.259, 8.224], [9.9, 5.398, 9.243], [4.511, 5.411, 9.3], [8.089, 10.089, 5.385], [10.951, 5.592, 6.419], [5.201, 5.928, 6.386], [9.527, 6.778, 3.788], [1.867, 4.633, 2.449], [3.747, 7.048, 2.623], [3.289, 10.56, 0.284], [5.842, 3.511, 8.616], [1.754, 0.697, 5.089], [6.829, 9.255, 9.875], [9.606, 8.078, 10.657], [8.574, 2.757, 3.052], [11.098, 3.119, 4.701], [6.614, 7.429, 4.392], [0.353, 2.996, 9.49], [10.704, 4.386, 2.162], [4.628, 7.783, 11.129], [8.456, 2.162, 9.244], [4.527, 1.508, 5.365], [8.921, 11.011, 2.704]]}}, "structure_relaxed_by_dft": {"cubic_cell_side_angstrom": 11.201, "positions_angstrom": {"La": [[3.475, 2.895, 10.869], [1.629, 6.831, 9.399], [4.831, 3.601, 3.254], [2.38, 7.168, 5.377], [6.314, 0.418, 7.867], [10.707, 0.28, 10.89], [8.421, 7.563, 7.489], [10.339, 0.378, 7.054], [7.269, 4.392, 0.553], [2.605, 0.19, 8.151], [6.437, 0.677, 0.97], [2.606, 3.919, 7.023], [0.809, 9.542, 2.399], [4.486, 10.136, 3.762], [7.725, 3.864, 5.878]], "N": [[4.439, 7.095, 9.527], [4.436, 6.675, 1.159], [0.596, 3.757, 3.265], [5.328, 4.965, 7.748], [2.665, 5.869, 3.241], [1.132, 6.39, 7.094], [9.392, 3.013, 4.507], [8.049, 1.245, 2.643], [5.533, 4.293, 10.116], [2.891, 1.886, 5.616], [6.246, 8.84, 8.307], [0.321, 4.062, 6.016], [7.35, 2.859, 8.163], [10.224, 7.039, 9.481], [8.015, 9.863, 1.848], [7.874, 7.244, 3.306], [6.699, 6.306, 5.671], [10.018, 6.597, 5.361], [2.908, 4.852, 9.342]], "O": [[9.641, 5.32, 7.572], [3.655, 0.429, 10.373], [2.921, 8.432, 2.991], [0.319, 1.532, 4.904], [8.672, 4.835, 10.025], [5.547, 2.747, 5.697], [7.992, 2.177, 10.795], [4.01, 5.32, 5.435], [10.078, 8.116, 2.874], [10.446, 11.192, 2.083], [10.74, 9.044, 0.085], [0.697, 5.079, 1.239], [0.161, 4.636, 9.47], [4.445, 7.352, 6.815], [4.708, 0.038, 6.106], [5.08, 7.494, 3.751], [8.636, 0.588, 8.738], [6.841, 9.061, 4.983], [9.485, 3.368, 1.724], [8.438, 8.897, 9.787], [2.198, 10.958, 3.852], [2.938, 3.599, 1.826], [9.794, 5.588, 2.767], [1.73, 10.73, 0.685], [3.353, 9.174, 8.167], [6.125, 8.419, 11.097], [7.247, 3.806, 3.184], [10.074, 2.509, 8.984], [4.817, 1.249, 3.762], [0.392, 11.007, 8.844], [7.601, 0.328, 5.955], [5.476, 2.792, 1.196], [9.033, 9.477, 6.561], [3.45, 8.942, 11.062], [4.358, 10.7, 1.539], [1.431, 2.419, 8.373], [8.734, 7.395, 0.692], [0.789, 2.361, 10.869], [9.192, 10.426, 4.225], [4.702, 2.287, 8.463], [1.308, 10.876, 6.256], [6.542, 10.797, 10.107]], "Si": [[8.529, 8.297, 2.067], [4.662, 8.237, 8.219], [9.917, 5.406, 9.238], [4.504, 5.397, 9.295], [8.093, 10.124, 5.377], [10.946, 5.593, 6.415], [5.197, 5.923, 6.366], [9.519, 6.797, 3.793], [1.848, 4.628, 2.435], [3.752, 7.028, 2.617], [3.295, 10.528, 0.313], [5.835, 3.499, 8.6], [1.752, 0.737, 5.074], [6.822, 9.238, 9.871], [9.614, 8.073, 10.662], [8.552, 2.768, 3.059], [11.079, 3.131, 4.694], [6.619, 7.452, 4.401], [0.379, 2.997, 9.459], [10.682, 4.406, 2.158], [4.621, 7.758, 11.128], [8.462, 2.151, 9.247], [4.529, 1.505, 5.375], [8.931, 11.031, 2.694]]}}, "run_times": ["melt and quench on the learned potential PET-MAD-S 1.6 (with VASP's single points, to correct its pressure), 6 runs (98 to 103 atoms): 6,132 to 6,411 s each on 4 vCPUs (AMD EPYC).", "r²SCAN+rVV10 relaxation in VASP, 6 runs (98 to 103 atoms): 339 to 1,360 s each on 16 vCPUs (AMD EPYC, Intel Xeon).", "r²SCAN response to a field in VASP, 4 runs (98 to 103 atoms): 1,135 to 5,298 s each on 16 vCPUs (AMD EPYC, Intel Xeon).", "r²SCAN+rVV10 force constants in VASP, 4 runs (98 to 103 atoms): 741 to 1,573 s each on 16 vCPUs (AMD EPYC, Intel Xeon).", "r²SCAN+rVV10 elastic constants in VASP, 6 runs (98 to 103 atoms): 1,161 to 1,989 s each on 16 vCPUs (AMD EPYC, Intel Xeon).", "HSE06 levels in VASP, 4 runs (98 to 103 atoms): 291 to 412 s each on 16 vCPUs (AMD EPYC).", "r²SCAN optical spectrum in VASP, 4 runs (98 to 103 atoms): 842 to 1,816 s each on 16 vCPUs (AMD EPYC, Intel Xeon).", "r²SCAN response to a field in VASP (again, by damped steps, as the Born charges had missed their sum rule) (100 atoms): 5,578 s on 16 vCPUs (AMD EPYC)."]}